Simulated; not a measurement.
{"formula": "CuGaSe2", "space_group": "I-42d", "property": "sound speeds, the Debye temperature, and rough estimates of the thermal conductivity", "method": {"name": "Christoffel's equation for sound, starting from the crystal as relaxed in BEEF-vdW", "program": "VASP 6.6.1", "run_in": "BEEF-vdW", "by_quantity": ["Debye temperature, longitudinal speed of sound, transverse speed of sound: BEEF-vdW, from the elastic constants"], "in_general": "The elastic constants, from strained cells in the ground state's own method, give the speeds and the Debye temperature. Cahill's model gives the conductivity of a glass, and Slack's formula a rough one for the crystal, with no scattering calculated and the anharmonicity guessed from Poisson's ratio. In our test on 51 measured crystals, with r²SCAN's elastic constants, Slack's was typically off by a factor of 2.6, either way. The ground state's own program gives the stresses. Our own scripts fit the elastic constants to them, and apply the published formulas."}, "values": {"longitudinal_sound_speed_of_a_polycrystal_in_km/s": 4.16, "shear_sound_speed_of_a_polycrystal_in_km/s": 2.26, "Debye_mean_of_the_sound_speeds_in_km/s": 2.5, "highest_sound_speed_in_any_direction_in_km/s": 4.45, "lowest_sound_speed_in_any_direction_in_km/s": 1.78, "acoustic_impedance_of_a_polycrystal_in_MRayl": 21.6, "Debye_temperature_from_the_elastic_constants_in_K": 260, "least_lattice_thermal_conductivity_at_300_K_by_Cahill's_model_in_W/(m_K)": 0.56, "lattice_thermal_conductivity_at_300_K_by_Slack's_formula_in_W/(m_K)": null}, "structure": {"cell": {"a": 5.733, "c": 11.342}, "sites": [["Cu", "4a", 0, 0, 0], ["Ga", "4b", 0, 0, 0.5], ["Se", "8d", 0.2464, 0.25, 0.125]], "relaxed_in": "BEEF-vdW", "starting_structure": "a measured one from the Crystallography Open Database"}, "notes_on_the_results": {"notes": ["Sound, from the elastic constants by VASP's BEEF-vdW: in a polycrystal 4.16 km/s lengthwise and 2.26 in shear, from a bulk modulus of 54.3 GPa, a shear modulus of 26.6 GPa and a density of 5.19 g/cm³. Its acoustic impedance is 21.6 MRayl.", "The three waves' speeds in km/s are 3.84, 2.66 and 2.65 along a; 3.83, 2.65 and 2.65 along c. Over all directions they range from 1.78 to 4.45.", "Debye temperature: 260 K, from a mean speed of 2.50 km/s, which is over the single crystal's directions and weights the slowest waves most.", "Cahill's model gives 0.56 W/(m K) at 300 K for the conductivity that its lattice would have as a glass, which is roughly the least that it could have.", "In BEEF-vdW it is a metal, whose electrons carry and scatter heat, so Slack's estimate is left out."]}, "run_times": {"this_calculation": ["The learned potential PET-OMat, finite-difference Hessian to precondition DFT's relaxation, 4 runs (8 atoms): 10 to 13 s each on 4 vCPUs (AMD EPYC), summing to 49 s.", "VASP, BEEF-vdW relaxation in a fixed cell for the elastic constants, 4 runs (8 atoms, 12×12×12 k-mesh, 3 steps): 11 to 28 min each on 16 vCPUs, summing to 75 min.", "Together these used 20 vCPU-hours."]}}